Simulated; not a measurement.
{"film": "amorphous In–Ga oxide (In:Ga = 1:1)", "defect": "a proton", "series": "Protons in whole cells of amorphous In–Ga–Zn oxides, from film to film", "method": "Plane-wave PAW DFT in our DFT code, at the one k-point (¼, ¼, ¼) and at the film's own fixed lattice. r²SCAN found the structures, with the middle of a smooth cutoff at 330 eV in the searches and then at 540 eV. HSE06, DD-PBE0 and HISS are single points at those structures, at 510 eV. DD-PBE0 has 1/ε∞ = 0.275 of exact exchange, by the film's calculated ε∞, and HISS is a double range-separated hybrid. An even number of electrons was relaxed without spin, and then tested for a lower magnetic state in r²SCAN, but not in the hybrids. \"HSE06, relaxed\" has each structure converged again in HSE06. The search alone was at the k-point (½, ½, ½). A site is named by the metals about its O in the perfect film. The proton was relaxed from three starts on every O, and from more on the lower ones, with no anneal of the film. The hydride was relaxed in holes throughout the cell, and again about the lowest. A minimum or a hop wasn't kept if its atoms that move over 0.5 Å are 20 or more, and form a chain across the cell, and so join their own images. A glass can relax for good when it's disturbed. So at low or limiting minima the defect was undone and the film relaxed, and any gain of over 0.05 eV was added back there, and at each minimum that is nearer to that film than to the first. That test can miss a gain, so a low site may still owe some of its depth to one. It can also find a gain that a form hadn't taken, which puts that form too high. At −1, H was also searched throughout the cell as a hydroxyl beside two electrons that metals trap, mostly by drawing two metals together as the O between them made way. That search was at (¼, ¼, ¼), and passed over any form whose undoing left the glass itself lower. Each such form has its own correction for images. It had no hops, so how fast it arises is unknown. The table's energies are r²SCAN single points at 540 eV on the search's structures. An O's lowest minimum may also be one that the search for hops came upon, and the low sites were searched hardest. The cell's lowest were relaxed again at 540 eV. A linear fit of ours, of the hybrids' energies to interatomic distances, then picked any further minima of charge +1 that a hybrid might put under the lowest, and up to three of those were converged too. One was passed over if it lay in another relaxed film, or if its own or a neighbour's undoing showed a gain in r²SCAN, or by that fit one of over half its depth in a hybrid. No value is the fit's. A formation energy has the Fermi level at the same method's conduction edge, with the atoms at rest, counts O from ½O₂ and H from ½H₂, and has Kumagai and Oba's correction for a charge's images, as the mean over the cell's converged structures at that charge. The level is the Fermi level at which the lowest forms that were found at the two charges tie, wherever they lie in the cell. It's counted from that edge, so one in the gap is negative. Lengths, charges and harmonic wavenumbers are r²SCAN's. In, Ga and Zn count as bonded to O within 2.65, 2.35 and 2.5 Å, and to H within 2.45, 2.2 and 2.25. A bond to O is broken or made if it passes that by 0.15 Å on both sides.", "film's_making": "The film is modelled by 8 cubic, periodic and stoichiometric cells of 180 atoms, with no surface and no hydrogen of their own. A learned potential cooled each from a melt, at 10 K/ps from 1,900 to 700 K, at no pressure. r²SCAN relaxed the cells to zero pressure, though a cube keeps a shear stress of about 1 GPa, and aged them: it put a vacancy (neutral, and +2) or a proton at each O, or a hydride beside each metal atom, relaxed, undid that and relaxed again, and kept any form that was over 0.04 eV lower with no O–O or metal–metal bond. A wider search can still find lower ones. A sputtered or ALD film isn't made so, and its structure may differ.", "known_errors": "In six cells of different compositions, r²SCAN's search for the proton went on with more starts at every O and about 70% more hops, which lowered the lowest site in one, by 0.06 eV. An anneal by a learned potential, of 32 ps at up to 900 K, then led to a deeper site in two, by 0.12 and 0.18 eV (9 and 15% of the long-range barrier), or in all six, by up to 0.5, if changes that span the cell count. None of those cells was of lowered density. Some of a site's depth in a hybrid may be a gain of the film's that r²SCAN lacks. The remaining tests were of defects at single sites in such films. Forms in five compositions were relaxed again in cells eight times as large, in r²SCAN at the lower cutoff and with no new search. Some bare vacancies then gave their electrons to the band, and fell by 0.4 to 1.5 eV (30% of r²SCAN's gap or more), so the small cell can hold forms that a film wouldn't. They were all three neutral ones whose filled level lay within 0.3 eV of the conduction edge, three of 13 from there to 0.7, and seven of nine at +1 within 0.6, but none of 13 deeper forms. With electrons kept at the defect, 39 levels moved by 0.05 eV (root mean square; 4% of that gap), and 81 formation energies by 0.06, but 20 others, in which more than five atoms move over 0.5 Å, by 0.18 (15%). At the same structures, 16 r²SCAN levels differed in VASP by 0.04 eV, and 40 formation energies by 0.07 (root mean squares; 3 and 5% of the gap). From each method's conduction edge, 29 levels lay on average 0.57 eV higher in r²SCAN than in the RPA with G₀W₀'s edge, and 0.40 higher in HSE06 (19 and 14% of G₀W₀'s gap). DD-PBE0's and HISS's differed from the RPA's by 2 and 5% of it (root mean squares), though their gaps are 17% wider. Those tests were made before the hydroxyl was searched at −1. With about twice the starts its energy stayed within 0.05 eV at 17 of 24 sites, fell at six, by up to 0.3 eV (about 25% of r²SCAN's gap), and rose at one, by 0.4. A site then also starts from the whole cell's other minima, which lowered about one in eight, by a median of 0.3 eV and up to 1.2. Others may be missed by as much. In cells eight times as large, 20 forms with two electrons trapped beside one H were relaxed again too. Five of the nine whose filled level lay over r²SCAN's conduction edge or within 0.3 eV of it gave them to the band, but none of 11 deeper ones. With their electrons kept, their levels moved by 0.05 eV (root mean square; 3% of r²SCAN's gap). With the hydroxyl, 13 r²SCAN levels differed in VASP by 0.02 eV (2% of the gap), and 11 lay on average 0.57 eV over the RPA's, HSE06's 0.36 over, DD-PBE0's 0.04 under and HISS's 0.06 over (19, 12, 1 and 2% of G₀W₀'s gap). The correction for images puts its whole charge at the H, which by a model of two point charges lowers its level by about 0.02 eV.", "lab_check": "We found no measured thermodynamic level or formation energy of this defect in an amorphous film, so those and their trends with composition are unchecked. r²SCAN and HSE06 make H a shallow donor in crystalline ZnO, In₂O₃ and β-Ga₂O₃, as H or muonium is observed to be, while DD-PBE0 and HISS put its (+1/−1) level 0.3 eV under β-Ga₂O₃'s conduction edge. In dense amorphous InGaZnO₄ each method makes the lowest H⁺ stabler than the lowest H⁻ up to the conduction edge, in all eight cells, and in HSE06 no neutral atom was stable at any of 58 sites, as measured carriers and muons imply. A hydroxyl beside two trapped electrons, which was searched after that check, is stabler than the cell's lowest H⁺ at the edge in one of them in DD-PBE0 and HISS, and in none in r²SCAN or HSE06. With no bar set, H⁻'s filled level there (at the 50 or so sites where it stood out from the valence band) was on average 27% shallower in HSE06 than a measured state that grows with H but may be OH's, and 3 to 6% deeper in HISS and DD-PBE0. Five of hydrogen's harmonic wavenumbers in crystalline ZnO and In₂O₃ were 5.3% from measured ones in r²SCAN (root mean square, with the stretches' anharmonicity taken out), which just misses our bar of 5%. HSE06's gap of amorphous InGaZnO₄ is 21% under measured ones, and DD-PBE0's and HISS's are 8 to 9% over.", "cell": {"name": "cell 1", "atoms": "In36 Ga36 O108", "side_Å": 13.14, "film's_density_g/cm³": 6.02, "defects_per_cm³": "4e+20"}, "table_in_r²SCAN": {"columns": "the O and its metals; and at its lowest minimum, H's distances to that O and to the next in Å, the furthest move of an atom of the film in Å, and the energy. Energies are in eV, over the table's lowest.", "rows": ["72 In2Ga2 1.028 1.48 1.4 0.52", "73 InGa2 0.979 1.84 0.2 0.88", "74 In3Ga 0.977 2.11 0.7 1.54", "75 In3 0.980 2.02 0.4 0.04", "76 In4 0.974 2.45 0.8 2.04", "77 In4 1.009 1.59 0.6 1.39", "78 In3 0.970 2.33 0.4 1.13", "79 In3 1.025 1.59 0.9 0.44", "80 In2Ga 1.022 1.57 0.2 0.51", "81 InGa2 0.980 2.24 0.9 0.71", "82 In2Ga 0.971 2.07 0.3 1.20", "83 In2Ga 0.973 2.18 1.2 0.57", "84 InGa2 0.979 2.10 0.3 1.08", "85 InGa2 1.016 1.55 1.0 0.87", "86 In2Ga 0.987 1.90 0.2 0.95", "87 In3Ga 0.968 2.40 0.9 0.92", "88 InGa2 0.978 2.09 0.8 0.82", "89 InGa2 0.975 2.00 0.9 0.55", "90 In3Ga 0.991 1.83 0.8 1.00", "91 Ga3 0.971 2.23 0.3 0.90", "92 In3 0.988 1.86 1.2 0.75", "93 In2Ga2 0.996 1.69 1.8 1.29", "94 InGa2 0.994 1.95 0.8 1.00", "95 In3Ga 0.985 1.83 0.5 1.31", "96 In2Ga 1.000 1.65 0.2 0.88", "97 In2Ga 0.978 1.96 0.3 1.05", "98 InGa2 0.972 2.22 0.9 0.86", "99 In2Ga 0.971 2.36 0.9 0.77", "100 In2Ga 0.970 2.05 1.2 0.30", "101 In3Ga 0.990 1.81 0.3 1.41", "102 In3Ga 1.019 1.56 0.5 1.90", "103 InGa3 1.000 1.61 1.0 0.60", "104 In2Ga 0.973 2.54 0.2 0.75", "105 InGa2 0.973 2.50 0.3 1.24", "106 In2Ga2 1.015 1.60 0.4 1.31", "107 In3Ga 1.001 1.71 0.7 1.06", "108 InGa2 1.032 1.55 0.8 0.30", "109 InGa2 0.972 2.49 0.2 1.45", "110 Ga3 0.982 1.89 0.9 0.88", "111 Ga3 1.014 1.51 0.4 1.05", "112 In2Ga2 1.004 1.57 0.4 1.31", "113 InGa2 0.983 1.96 0.4 1.26", "114 InGa2 0.997 1.64 1.0 0.93", "115 In3Ga 0.987 1.97 0.6 1.42", "116 In3Ga 0.977 2.22 0.4 1.69", "117 In2Ga2 0.993 1.72 1.3 0.85", "118 In2Ga2 1.003 1.57 0.7 1.42", "119 In2Ga2 0.976 1.76 1.0 0.82", "120 In4 1.006 1.64 0.6 1.44", "121 In3 0.978 2.11 0.6 0.88", "122 InGa2 0.994 1.65 0.9 0.90", "123 In2Ga 1.021 1.55 0.4 0.68", "124 InGa2 0.984 2.02 1.0 0.85", "125 Ga3 0.971 2.30 0.8 0.95", "126 In2Ga 1.025 1.56 0.9 0.51", "127 In2Ga 0.978 1.99 0.5 0.84", "128 In2Ga 0.977 1.93 1.1 0.16", "129 In3Ga 0.969 2.10 1.0 0.79", "130 In2Ga 0.995 1.77 0.9 0.30", "131 In3Ga 0.975 2.02 0.4 1.12", "132 Ga3 1.042 1.46 1.2 0.38", "133 In3Ga 1.027 1.57 0.6 1.69", "134 In3Ga 1.037 1.45 0.3 0.99", "135 In2Ga 1.012 1.67 0.4 0.72", "136 InGa2 0.976 1.90 1.1 0.36", "137 In2Ga 0.999 1.65 0.4 0.46", "138 InGa2 0.991 1.72 0.4 0.54", "139 Ga3 1.001 1.79 0.2 1.18", "140 InGa2 1.075 1.35 0.3 1.00", "141 In2Ga 0.998 1.68 1.0 0.92", "142 InGa2 0.977 2.13 1.2 1.01", "143 In3Ga 1.015 1.68 0.8 1.34", "144 In3Ga 0.993 1.76 0.7 1.70", "145 In2Ga 0.971 1.79 0.9 0.65", "146 In3Ga 0.971 2.34 0.3 0.68", "147 InGa2 1.006 1.67 0.8 0.18", "148 In2Ga2 0.973 2.31 0.8 0.93", "149 InGa2 0.998 1.69 0.4 0.97", "150 In2Ga 0.997 1.66 0.6 0.00", "151 InGa2 0.981 1.98 0.3 0.73", "152 In2Ga 0.970 2.53 0.2 0.67", "153 In2Ga 1.025 1.67 0.4 0.46", "154 In2Ga 0.982 1.87 1.0 0.48", "155 InGa2 0.990 1.95 0.5 2.01", "156 InGa2 1.020 1.62 0.4 1.08", "157 In4 0.990 1.77 0.5 1.51", "158 In2Ga2 0.980 2.31 0.6 0.90", "159 In4 0.973 2.04 0.2 1.10", "160 In2Ga2 0.994 1.64 0.6 1.01", "161 InGa3 1.004 1.58 0.6 1.25", "162 In3Ga 0.983 1.80 0.9 0.44", "163 Ga3 1.002 1.77 0.4 0.52", "164 InGa2 1.012 1.52 0.6 0.95", "165 In2Ga 1.008 1.60 0.6 0.00", "166 InGa2 0.981 2.11 0.9 0.91", "167 InGa2 0.988 1.98 0.6 1.41", "168 In3Ga 0.987 1.93 0.5 1.46", "169 InGa2 0.969 2.53 0.5 1.00", "170 In2Ga 1.002 1.71 0.4 0.89", "171 In2Ga2 0.967 2.16 0.9 0.86", "172 In2Ga 0.974 2.05 1.1 0.36", "173 Ga3 0.989 1.97 0.5 1.06", "174 In2Ga 0.968 2.42 1.1 0.75", "175 In2Ga2 1.007 1.63 1.0 1.04", "176 In2Ga2 0.988 2.06 0.5 1.84", "177 In4 0.994 1.72 0.3 1.95", "178 InGa2 0.997 1.78 0.3 1.56", "179 InGa3 0.988 1.65 0.5 1.45"], "mean_eV": 0.95, "standard_deviation_eV": 0.44, "mean_by_metals_eV": {"In2Ga": "0.61 at 26 sites", "In3": "0.65 at 5 sites", "Ga3": "0.86 at 8 sites", "InGa2": "0.95 at 29 sites", "In2Ga2": "1.08 at 13 sites", "InGa3": "1.10 at 3 sites", "In3Ga": "1.25 at 18 sites", "In4": "1.57 at 6 sites"}}, "cell's_gap_eV": {"r²SCAN": 1.6, "HSE06": 2.63, "DD-PBE0": 3.58, "HISS": 3.61, "HSE06, relaxed": 2.66}, "lowest_at_charge_+1": [{"site": "O 150 (In2Ga)", "its_metals_in_the_perfect_film_(and_how_many_O_each_has)": "Ga at 2.02 Å (5 O), In at 2.07 Å (5 O), In at 2.10 Å (5 O)", "hydrogen_is": "a hydroxyl", "hydrogen": [{"nearest_O_Å": 0.997, "next_O_Å": 1.66, "between_those_O_Å": 2.65, "nearest_O's_metals": "In at 2.06 Å (5 O), In at 2.15 Å (5 O)", "Bader_charge_e": 0.62}], "H's_wavenumbers_cm⁻¹": [3041, 1235, 892], "film's_change": {"furthest_move": "O by 0.60 Å", "move_over_0.5_Å": "1 O", "bonds_broken": "1 Ga–O"}, "atoms_within_3.5_Å_xyz": "H 0.00 0.00 0.00; O -0.14 -0.95 -0.26; O 0.38 1.49 0.62; O -1.87 0.05 1.55; In 1.38 -1.66 -1.45; In -1.23 -1.92 1.32; In -0.20 0.98 2.57; Ga -2.70 0.61 -0.02; In 2.30 1.60 -0.07; O -1.91 1.61 -1.36; O 2.34 0.40 -1.75; O 1.07 -0.73 2.84; In -0.58 3.13 -0.51; O 2.77 -1.83 0.26; O -0.04 0.47 -3.32; O -3.07 -0.99 -1.00", "formation_energy_eV": {"r²SCAN": -1.28, "HSE06": -1.13, "DD-PBE0": -0.75, "HISS": -0.85, "HSE06, relaxed": -1.09}}, {"site": "O 165 (In2Ga)", "its_metals_in_the_perfect_film_(and_how_many_O_each_has)": "Ga at 1.88 Å (5 O), In at 2.05 Å (6 O), In at 2.32 Å (7 O)", "hydrogen_is": "a hydroxyl", "hydrogen": [{"nearest_O_Å": 1.008, "next_O_Å": 1.6, "between_those_O_Å": 2.6, "nearest_O's_metals": "Ga at 1.96 Å (5 O), In at 2.09 Å (6 O)", "Bader_charge_e": 0.64}], "H's_wavenumbers_cm⁻¹": [2844, 1162, 1009], "film's_change": {"furthest_move": "O by 0.64 Å", "move_over_0.5_Å": "1 O", "bonds_broken": "2 In–O", "bonds_made": "1 In–O"}, "atoms_within_3.5_Å_xyz": "H 0.00 0.00 0.00; O -0.76 -0.08 -0.65; O 1.05 0.39 1.14; Ga -1.67 -1.81 -0.63; O 0.20 -2.24 -1.38; In -0.49 0.83 2.56; Ga 1.58 2.14 0.66; O 2.00 0.56 -1.79; In -2.43 1.18 -0.48; Ga 0.90 -0.85 -2.48; O 0.92 -2.72 1.52; O -3.19 -0.75 0.19; O -2.23 1.87 1.59; In 2.20 -1.14 2.35; O 0.41 2.82 2.01", "formation_energy_eV": {"r²SCAN": -1.28, "HSE06": -1.17, "DD-PBE0": -0.79, "HISS": -0.87, "HSE06, relaxed": -1.15}}, {"site": "O 75 (In3)", "its_metals_in_the_perfect_film_(and_how_many_O_each_has)": "In at 2.08 Å (5 O), In at 2.14 Å (6 O), In at 2.18 Å (6 O)", "hydrogen_is": "a hydroxyl", "hydrogen": [{"nearest_O_Å": 0.98, "next_O_Å": 2.02, "between_those_O_Å": 2.89, "nearest_O's_metals": "In at 2.17 Å (5 O), In at 2.34 Å (6 O), In at 2.59 Å (7 O)", "Bader_charge_e": 0.61}], "H's_wavenumbers_cm⁻¹": [3474, 978, 747], "film's_change": {"furthest_move": "O by 0.43 Å", "bonds_broken": "1 Ga–O", "bonds_made": "1 In–O"}, "atoms_within_3.5_Å_xyz": "H 0.00 0.00 0.00; O -0.81 0.07 0.55; O 1.76 -0.93 -0.32; O 0.83 1.38 -1.45; In 0.03 -0.60 2.63; In -1.22 2.10 1.20; In -2.52 0.06 -1.51; O -0.07 -2.49 1.58; Ga 2.20 -0.10 -1.96; O -1.87 -1.94 -1.22; In 2.89 0.47 0.81; In -2.17 -2.08 1.01; O 0.84 -0.97 -2.97; O -0.14 1.51 2.90; Ga 1.42 2.93 -0.55; In 1.71 -2.83 0.47; O -2.62 2.00 -0.57; O 2.13 -0.49 2.54; O 2.19 2.42 1.06; In -0.18 -2.64 -2.20; Ga -0.14 1.82 -2.96", "formation_energy_eV": {"r²SCAN": -1.24, "HSE06": -1.06, "DD-PBE0": -0.68, "HISS": -0.74, "HSE06, relaxed": -1.02}}, {"site": "O 150 (In2Ga)", "its_metals_in_the_perfect_film_(and_how_many_O_each_has)": "Ga at 2.02 Å (5 O), In at 2.07 Å (5 O), In at 2.10 Å (5 O)", "hydrogen_is": "a hydroxyl", "hydrogen": [{"nearest_O_Å": 0.987, "next_O_Å": 1.79, "between_those_O_Å": 2.76, "nearest_O's_metals": "In at 2.14 Å (5 O), In at 2.15 Å (5 O)", "Bader_charge_e": 0.61}], "H's_wavenumbers_cm⁻¹": [3274, 1197, 754], "film's_change": {"furthest_move": "O by 1.16 Å", "move_over_0.5_Å": "9 O and 4 In", "bonds_broken": "6 In–O and 3 Ga–O", "bonds_made": "6 In–O"}, "atoms_within_3.5_Å_xyz": "H 0.00 0.00 0.00; O -0.02 -0.96 -0.23; O 0.16 1.60 0.78; In -1.22 -1.84 1.32; O -2.00 0.07 1.64; In 1.73 -1.50 -1.34; In 2.08 1.81 0.12; O 2.27 0.59 -1.53; In -0.40 1.05 2.74; Ga -2.96 0.74 0.19; O -0.53 0.75 -3.00; O -2.28 1.86 -1.10; O 0.86 -0.67 3.01; O 2.74 -1.74 0.53; In -0.78 3.26 -0.33; Ga 1.16 1.44 -2.89", "formation_energy_eV": {"r²SCAN": -1.19, "HSE06": -1.18, "DD-PBE0": -0.85, "HISS": -1.14, "HSE06, relaxed": -1.14}}], "lowest_H⁻_at_charge_−1,_from_161_starts": [{"hydrogen_is": "H on metal", "hydrogen": [{"nearest_O_Å": 2.431, "its_metals": "Ga at 1.56 Å (3 O)", "Bader_charge_e": -0.41}], "H's_wavenumbers_cm⁻¹": [1939, 688, 638], "film's_change": {"furthest_move": "Ga by 0.90 Å", "move_over_0.5_Å": "1 Ga", "bonds_broken": "1 In–O and 1 Ga–O", "bonds_made": "1 In–O"}, "atoms_within_3.5_Å_xyz": "H 0.00 0.00 0.00; Ga -0.36 -1.30 0.79; O 0.54 2.26 -0.70; Ga -1.31 2.18 -0.86; O 1.08 -2.46 0.57; O -2.03 -1.87 0.13; O -0.86 -0.92 2.49; O -0.18 -1.63 -2.26; O 0.82 1.59 2.17; In 1.68 -1.84 -1.30; O -2.28 0.79 -1.55; In -1.17 1.17 2.52; Ga 1.43 2.70 0.86; O 3.10 -0.79 -0.09; O -1.76 2.53 0.94; In -2.25 -1.34 -1.89", "formation_energy_eV": {"r²SCAN": 1.01, "HSE06": 0.84, "DD-PBE0": 0.42, "HISS": 0.35, "HSE06, relaxed": 0.78}}, {"hydrogen_is": "H on metal", "hydrogen": [{"nearest_O_Å": 2.507, "its_metals": "In at 1.77 Å (5 O)", "Bader_charge_e": -0.4}], "H's_wavenumbers_cm⁻¹": [1632, 801, 508], "film's_change": {"furthest_move": "O by 0.71 Å", "move_over_0.5_Å": "2 O", "bonds_broken": "1 In–O and 1 Ga–O", "bonds_made": "2 In–O"}, "atoms_within_3.5_Å_xyz": "H 0.00 0.00 0.00; In -0.62 0.83 1.43; Ga -1.60 -1.53 -0.50; O 2.21 1.17 0.15; O -2.05 -0.86 1.23; O -1.19 -0.80 -2.12; Ga 2.29 0.15 -1.44; O 1.68 -1.63 -1.75; O 1.00 0.04 2.79; O 0.14 2.76 -1.22; O -0.53 -3.02 -0.32; Ga 2.54 0.23 1.78; O 1.15 0.51 -2.88; O -1.65 2.62 0.95; Ga 1.31 -3.06 -0.70; O -3.17 0.99 -1.08", "formation_energy_eV": {"r²SCAN": 1.14, "HSE06": 1.03, "DD-PBE0": 0.62, "HISS": 0.67, "HSE06, relaxed": 0.99}}], "level_(+1/−1)_with_H⁻_alone_at_−1,_from_the_conduction_edge_eV": {"r²SCAN": 1.14, "HSE06": 1.01, "DD-PBE0": 0.63, "HISS": 0.75, "HSE06, relaxed": 0.96}, "methods_agree_on_its_sign": true, "lowest_hydroxyls_beside_two_trapped_electrons_at_charge_−1,_from_380_starts": [{"hydrogen_is": "a hydroxyl", "hydrogen": [{"nearest_O_Å": 0.985, "next_O_Å": 1.7, "between_those_O_Å": 2.51, "nearest_O's_metals": "Ga at 1.91 Å (5 O), Ga at 2.03 Å (5 O), In at 2.63 Å (7 O)", "Bader_charge_e": 0.61}], "trapped_electrons": {"of_the_highest_filled_level": "In with 3 O has 24% (and gains 0.78 e), Ga with 4 O has 15% (and gains 0.43 e)", "closest_of_those_metals": "In–Ga at 2.65 Å, against 3.06 in the perfect film"}, "H's_wavenumbers_cm⁻¹": [3292, 1102, 795], "film's_change": {"furthest_move": "O by 2.77 Å", "move_over_0.5_Å": "5 O, 1 In and 1 Ga", "bonds_broken": "5 In–O and 1 Ga–O", "bonds_made": "2 In–O and 3 Ga–O"}, "atoms_within_3.5_Å_xyz": "H 0.00 0.00 0.00; O -0.72 0.22 0.64; O 1.69 0.08 -0.06; Ga -2.20 1.17 -0.10; Ga 1.66 -1.19 1.44; In 1.25 1.91 1.08; Ga -1.56 -1.50 1.30; O 0.15 -2.30 1.24; O -0.97 2.74 0.17; O 1.32 0.28 2.63; O -0.87 -2.41 -1.55; O -2.95 -0.74 0.14; Ga 2.69 -0.73 -1.41; In -0.66 1.20 -2.91; Ga -0.14 -1.40 -2.99; In 0.81 -3.21 -0.57; O 1.62 -2.07 -2.30", "formation_energy_eV": {"r²SCAN": 0.51, "HSE06": 0.32, "DD-PBE0": -0.07, "HISS": 0.09, "HSE06, relaxed": 0.24}, "notes": ["The film doesn't go back once this form is undone, but in r²SCAN stays 1.89 eV over where it began, which could hide a gain of its own."]}, {"hydrogen_is": "a hydroxyl", "hydrogen": [{"nearest_O_Å": 0.98, "next_O_Å": 1.88, "between_those_O_Å": 2.78, "nearest_O's_metals": "Ga at 2.06 Å (5 O), In at 2.25 Å (5 O)", "Bader_charge_e": 0.6}], "trapped_electrons": {"of_the_highest_filled_level": "In with 5 O has 22% (and gains 0.62 e), In with 4 O has 18% (and gains 0.50 e)", "closest_of_those_metals": "In–In at 2.93 Å, against 3.63 in the perfect film"}, "H's_wavenumbers_cm⁻¹": [3448, 1006, 841], "film's_change": {"furthest_move": "O by 1.79 Å", "move_over_0.5_Å": "1 O", "bonds_broken": "2 In–O", "bonds_made": "1 Ga–O"}, "atoms_within_3.5_Å_xyz": "H 0.00 0.00 0.00; O 0.76 0.16 -0.60; O -1.75 -0.58 0.35; Ga 2.48 0.06 0.52; In 0.57 -1.74 -1.80; O 1.56 -0.76 1.90; Ga -2.41 -0.26 -1.38; O 0.25 -2.87 -0.13; O -1.05 -0.63 -2.68; O 1.27 2.44 1.45; O -0.67 1.05 2.90; In -2.14 -0.29 2.32; In -0.02 1.28 -3.07; O 2.94 -1.52 -0.41; Ga -0.42 2.70 1.95; O -2.18 1.59 -2.05; In -1.71 -2.90 0.58; O 3.10 1.53 -0.43; In 1.94 -2.69 1.08", "formation_energy_eV": {"r²SCAN": 0.85, "HSE06": 0.76, "DD-PBE0": 0.41, "HISS": 0.72, "HSE06, relaxed": 0.71}}, {"hydrogen_is": "a hydroxyl", "hydrogen": [{"nearest_O_Å": 0.983, "next_O_Å": 1.72, "between_those_O_Å": 2.67, "nearest_O's_metals": "Ga at 1.99 Å (5 O), In at 2.13 Å (6 O)", "Bader_charge_e": 0.61}], "trapped_electrons": {"of_the_highest_filled_level": "In with 3 O has 22% (and gains 0.73 e), Ga with 3 O has 16% (and gains 0.48 e)", "closest_of_those_metals": "In–Ga at 2.52 Å, against 2.86 in the perfect film"}, "H's_wavenumbers_cm⁻¹": [3316, 1053, 762], "film's_change": {"furthest_move": "O by 2.62 Å", "move_over_0.5_Å": "7 O, 3 In and 2 Ga", "bonds_broken": "8 In–O and 4 Ga–O", "bonds_made": "5 In–O and 2 Ga–O"}, "atoms_within_3.5_Å_xyz": "H 0.00 0.00 0.00; O 0.73 0.60 0.27; O -1.38 -1.03 0.08; Ga 0.38 2.09 1.54; In -1.48 -0.67 2.06; Ga -1.92 -0.86 -1.68; O 0.01 0.61 2.81; In 2.11 1.74 -0.90; O -1.28 2.58 0.75; O -0.39 -1.13 -2.75; O -1.78 0.99 -2.38; O 0.83 -2.99 -0.48; O 1.97 0.12 -2.50; O -0.25 -2.43 2.12; O 0.44 2.69 -1.78; In 1.83 -2.44 1.27; In 0.18 0.96 -3.26; In 1.53 -2.12 -2.21; O 2.02 2.68 0.95", "formation_energy_eV": {"r²SCAN": 0.87, "HSE06": 0.48, "DD-PBE0": 0.04, "HISS": -0.04, "HSE06, relaxed": 0.45}, "notes": ["The film doesn't go back once this form is undone, but in r²SCAN stays 0.28 eV over where it began, which could hide a gain of its own."]}], "that_level_with_the_lower_of_H⁻_and_a_hydroxyl_beside_two_trapped_electrons_eV": {"r²SCAN": 0.9, "HSE06": 0.75, "DD-PBE0": 0.39, "HISS": 0.55, "HSE06, relaxed": 0.69}, "methods_agree_on_that_one's_sign": true, "notes": ["In the search, the defect was undone at 71 minima of charge +1, and the film gained under 0.05 eV at each.", "Of the minima that the fit picked, 1 was passed over for a likely gain of the film's, which wasn't added back."], "run_times": ["rough r²SCAN relaxations of a search, in our DFT code, 55 runs (181 atoms): 134 to 631 s each on 8 vCPUs (AMD EPYC).", "rough r²SCAN relaxations of a search, in our DFT code, 28 runs (180 to 181 atoms): 9 to 57 s each on one H200.", "r²SCAN single points at the search's sites, with the search for lower states, in our DFT code, 5 runs (181 atoms): 53 to 110 s each on one H200.", "r²SCAN relaxation and single point, in our DFT code, 10 runs (180 to 181 atoms): 12 to 17 s each on one H200.", "single points in HSE06, DD-PBE0, HISS, with the search for lower states, in our DFT code, 22 runs (180 to 181 atoms): 38 to 65 s each on one H200.", "HSE06 relaxation and single point, in our DFT code, 10 runs (180 to 181 atoms): 20 to 36 s each on one H200.", "single points in r²SCAN, HSE06, DD-PBE0, HISS, with the search for lower states, in our DFT code (180 atoms): 132 s on one H200.", "single points in HSE06, with the search for lower states, in our DFT code (180 atoms): 41 s on one H200.", "the whole cell's rough r²SCAN force constants, by finite differences, in our DFT code, 19 runs (181 atoms): 133 to 189 s each on one H200.", "r²SCAN saddle search and single point, in our DFT code, 12 runs (181 atoms): 13 to 26 s each on one H200.", "HSE06 saddle search and single point, in our DFT code, 11 runs (181 atoms): 28 to 87 s each on one H200.", "the molecule H₂ in each method, in our DFT code (2 atoms): 149 s on 8 vCPUs (AMD EPYC).", "r²SCAN saddle search and single point, in our DFT code, 11 runs (181 atoms): 224 to 486 s each on 8 vCPUs (AMD EPYC, Intel Xeon).", "single points in HSE06, DD-PBE0, HISS, with the search for lower states, in our DFT code, 11 runs (181 atoms): 43 to 54 s each on one H100.", "HSE06 saddle search and single point, in our DFT code, 11 runs (181 atoms): 29 to 45 s each on one H100.", "the whole cell's rough r²SCAN force constants, by finite differences, in our DFT code, 11 runs (181 atoms): 151 to 196 s each on one H100.", "r²SCAN force constants by finite differences, in our DFT code, 9 runs (181 atoms): 14 to 17 s each on one H200.", "rough r²SCAN relaxations of a search, in our DFT code, 101 runs (180 to 181 atoms): 256 to 4,081 s each on 4 vCPUs (AMD EPYC, Intel Xeon).", "r²SCAN relaxation and single point, in our DFT code, 5 runs (180 to 181 atoms): 164 to 280 s each on 8 vCPUs (AMD EPYC).", "single points in HSE06, DD-PBE0, HISS, with the search for lower states, in our DFT code, 3 runs (181 atoms): 1,097 to 2,864 s each on 16 vCPUs (Intel Xeon).", "HSE06 relaxation and single point, in our DFT code, 2 runs (181 atoms): 651 to 739 s each on 16 vCPUs (AMD EPYC, Intel Xeon).", "r²SCAN force constants by finite differences, in our DFT code, 3 runs (181 atoms): 365 to 901 s each on 8 vCPUs (AMD EPYC, Intel Xeon).", "HSE06 relaxation and single point, in our DFT code (181 atoms): 32 s on one H100."]}